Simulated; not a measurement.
{"reaction": "[WOF₅(OH)]²⁻ + e⁻ ⇌ [WOF₅(OH)]³⁻", "what": "Reduction of W(VI) with 5 × fluoride, at a net charge of −2, to W(V), with no proton", "ligand": {"name": "fluoride", "as_a_neutral_molecule": "HF", "SMILES_without_its_movable_protons,_and_with_its_donors_numbered": "[F-:1]"}, "about": "An equilibrium in water at 25 °C and infinite dilution, of the sort that decides what wet etches, cleans and polishes dissolve and keep in solution. A complex here has one central atom, and is given in its lowest form found, with whatever number of bound waters that has. Ions and ligands are crossed to fill series, so many of these species would really precipitate, polymerise or react further, or form too slowly to be seen, and none of that is considered.", "series": ["Reduction of M(VI) with 5 × fluoride, at a net charge of −2, to M(V), with no proton", "Reduction of W(VI) with 5 × L, at a net charge of −2, to W(V), with no proton", "Reduction of W(VI) with n × fluoride, at a net charge of −2, to W(V), with no proton", "Reduction of W(VI) with 5 × fluoride, at a net charge of q, to W(V), with no proton"], "method": {"solvent": "There are two models of the water, both inside a continuum. The fuller one gives each solute 12 explicit outer waters, beyond any that are bound to its centre. The other has no outer waters. The continuum has no hydrogen bonds, and hydrates small or highly charged ions too weakly, so without outer waters a reaction that neutralises charge is often too favourable by many powers of ten.", "structures": "The learned potential OrbMol-v2, with a cheap continuum and corrections from DFT, searched the number of bound waters, the donors, the protons' places, the shape and the conformation. The lowest forms were then relaxed in B3LYP-D4 by PySCF, in C-PCM water with SMD's radii, with def2-SVP on H to F, def2-TZVP on heavier atoms (less the main groups' f functions), and diffuse functions on N, chalcogens and halogens. They were ranked by their free energy in ωB97M-V, the main method, less 8 kJ/mol for each bound water, which is our estimate of its gain from outer waters. The lowest was given outer waters, as were any close second and any likely form with one or two more bound waters, which may last only among outer ones. The lowest of those was then taken, by that method and the potential's vibrations, or by DFT's own where those were in doubt. It's used in every method. The model with no outer waters uses the form from which that cluster was begun, which needn't be its own lowest. Except under its clusters, a species is described below as it is with no outer waters.", "outer_waters": "The learned potential searched about 250 arrangements of the outer waters on that form, and B3LYP-D4 relaxed the whole of the likeliest cluster in which the solute keeps its protons and ligands. Its vibrations are from one-sided differences of DFT's forces, less the potential's estimate of their anharmonic error. A solute X has the chemical potential of X(H₂O)₁₂, less that of (H₂O)₁₂ at a twelfth of the liquid's concentration. One minimum so stands for the liquid's many arrangements. Bound waters may come off as it relaxes, which leaves more than 12 outer ones, and those further ones are subtracted at water's own chemical potential. The solute's conformation isn't searched again among the waters, so it may keep an inner hydrogen bond that they would really open. A free ligand, or an ion with only water's ligands, usually has the mean of two or three independent searches. Any CCSD(T) value with outer waters is ωB97M-V's, plus what CCSD(T) changes in the reaction without them, in which each proton is for this counted as H₃O⁺ less H₂O. There is none if a species has another form among the waters.", "free_energies": "All methods share the terms for nuclear motion: a rigid rotor with B3LYP-D4's unscaled harmonic vibrations, from differences of its forces, with Grimme's free-rotor entropy for modes under about 100 cm⁻¹. Small imaginary wavenumbers, which waters' nearly free turns often give, count as real. The terms include the spin's multiplicity and the symmetry number, which for a complex and its clusters is that of its donors on the nearest ideal polyhedron, halved if it's chiral and its ligand isn't. A linear complex has the whole molecule's, if that is larger. Other forms, conformers and orbital degeneracy aren't counted. Solutes are at 1 mol/L, and water is the pure liquid.", "stand_ins": "So it searched again, with a closed-shell element standing in for the centre, for the forms and outer waters of [WOF₅(OH)]²⁻, and for the forms and outer waters of [WOF₅(OH)]³⁻. DFT relaxed both results with the real element, and the second was taken if it was clearly lower or a new form.", "energies": "Final energies are single points by PySCF, in the def2-TZVPD basis with density fitting, in SMD's continuum of water at 25 °C, with SMD18's radii for Br and I and at least 2 Å for each metal. Elements past Kr have def2's scalar-relativistic core potentials, and there is no other relativity, no spin–orbit coupling and no counterpoise correction. The second continuum is C-PCM, with 1.2 times the van der Waals radii (1.32 Å for H, and at least 2.4 Å for metals) and no surface tensions. The values in a vacuum are on the same structures. There most ions with two or more negative charges don't bind their last electrons, which only the basis holds in. Open shells are unrestricted. Several fillings of the centre's open shell were tried where its levels lie close.", "water": "With outer waters, a water molecule's chemical potential is the step from (H₂O)₁₂ to (H₂O)₁₃, by the means of about 16 searches of each. Without them, it's that of one molecule in the continuum, at 55.34 mol/L.", "protons": "With outer waters, the proton's chemical potential is calculated, as the step from (H₂O)₁₂ to H⁺(H₂O)₁₂. Without them it isn't calculated: its hydration free energy is −1112.5 kJ/mol, which Tissandier and colleagues derived from measurements (as given by Kelly, Cramer and Truhlar, J. Phys. Chem. B 111, 408).", "electrons": "The electron is at the standard hydrogen electrode, with H₂ gas at 1 bar calculated in the same method.", "properties": "Charges, spins and Wiberg's bond orders are of ωB97M-V's orbitals in SMD, in intrinsic atomic orbitals that are built on the free atoms' Hartree–Fock orbitals. The frontier levels are that calculation's too, where the lowest empty one is often a diffuse state, and the dipole is about the centre of mass.", "tests": "Of 464 species that were searched again with twice the starts, 13 came out over 14 kJ/mol lower with outer waters, which is 2.5 powers of ten in a constant, and 13 as much higher. The largest fall was 25 kJ/mol. Of 925 searches of outer waters on ions that had several, 1 ended over 25 kJ/mol above their middle one, or the lower of two. Such a stray is left out, but wouldn't be noticed in a complex with a ligand, which nearly always has only one. In 189 reactions with no outer waters, ωB97M-V/def2-QZVPPD was 2.9 kJ/mol from the main method on average (4.2% of their free energies' mean size). In 189 reactions with no outer waters, ωB97M-V by Psi4 was 0.9 kJ/mol from the main method on average (1.3% of their free energies' mean size).", "runs": "The runs below include those on rival forms, whose warnings needn't apply to the forms that are used."}, "results": [{"model": "with 12 outer waters", "equation": "[WOF₅(OH)]²⁻ + e⁻ ⇌ [WOF₅(OH)]³⁻", "known_error": "Against 76 potentials that were measured, or follow from measured constants, ωB97M-V's values with 12 outer waters were 0.20 V off on average (34% of their mean size), with a mean error of +0.12. The other methods' average misses were: PBE0-D3(BJ) 0.19, r²SCAN-D4 0.31, CCSD(T) 0.08 (on 12). Between like-charged cases that differ only in the ion or the ligand, the 104 changes were off by 35% of their measured mean size, and 96% of the 83 of 0.2 V or more had the right sign. Within one oxidation state, the 46 changes were off by 14% of their measured mean size, and 100% of the 35 of 0.2 V or more had the right sign. The check of ωB97M-V, whose marks were 0.3 V, 50% and 85%, was passed. Too few have this case's charges or this ion or this ligand to give an error for those.", "scatter": "Independent searches of one solute's outer waters scatter by about 6 kJ/mol, which here is a standard deviation of about 0.08 in the value.", "standard potential against the hydrogen electrode, in V": {"ωB97M-V": -1.13, "PBE0-D3(BJ)": -1.14, "r²SCAN-D4": -1.42}, "agreement": "The 3 methods agree in sign, and span 0.29, or 26% of ωB97M-V's value. They share the structures and the model of the water, whose errors aren't in that spread."}, {"model": "with no outer waters", "equation": "[WOF₅(OH)]²⁻ + e⁻ ⇌ [WOF₅(OH)]³⁻", "known_error": "Against 76 potentials that were measured, or follow from measured constants, ωB97M-V's values with no outer waters were 0.47 V off on average (83% of their mean size), with a mean error of +0.43. The other methods' average misses were: PBE0-D3(BJ) 0.36, r²SCAN-D4 0.27, LC-ωPBE-D3(BJ) 0.44, CCSD(T) 0.29 (on 12). Between like-charged cases that differ only in the ion or the ligand, the 104 changes were off by 29% of their measured mean size, and 99% of the 83 of 0.2 V or more had the right sign. Within one oxidation state, the 46 changes were off by 18% of their measured mean size, and 100% of the 35 of 0.2 V or more had the right sign. The check of ωB97M-V, whose marks were 0.3 V, 50% and 85%, was missed. Too few have this case's charges or this ion or this ligand to give an error for those.", "standard potential against the hydrogen electrode, in V": {"ωB97M-V": -1.79, "PBE0-D3(BJ)": -2.08, "r²SCAN-D4": -2.32, "LC-ωPBE-D3(BJ)": -1.91}, "agreement": "The 4 methods agree in sign, and span 0.53, or 30% of ωB97M-V's value. They share the structures and the model of the water, whose errors aren't in that spread.", "in_another_continuum": {"ωB97M-V in C-PCM": -2.1}}], "free_energy's_parts_kJ_per_mol, with H₂ as the reductant": {"ωB97M-V energy in a vacuum": 2354.9, "ωB97M-V SMD solvation": -1043.2, "the protons' cited hydration": -1112.5, "B3LYP-D4 nuclear motion, with spin and symmetry": -26.1, "total with no outer waters": 173.0, "ωB97M-V change to the model with outer waters": -63.9, "total with 12 outer waters": 109.1}, "species": [{"species": "[WOF₅(OH)]²⁻", "spin": "singlet", "coordination_number": 7, "shape": "pentagonal bipyramidal", "opposite_each_other": ["F and O"], "bonds_to_the_centre": [{"donor": "F", "B3LYP-D4_lengths_Å": [1.978, 1.986, 1.993, 2.002, 2.019], "ωB97M-V_bond_orders": [0.56, 0.55, 0.54, 0.53, 0.44]}, {"donor": "O", "B3LYP-D4_lengths_Å": [1.732], "ωB97M-V_bond_orders": [1.72]}, {"donor": "OH", "B3LYP-D4_lengths_Å": [2.001], "ωB97M-V_bond_orders": [0.71]}], "ωB97M-V_charges_e": {"W": 2.3, "F, on average": -0.62, "OH": -0.5, "O": -0.7}, "most_positive_proton": {"on": "O", "ωB97M-V_charge_e": 0.383, "B3LYP-D4_bond_length_Å": 0.969}, "ωB97M-V_levels_eV": {"highest filled": -10.548, "lowest empty": 0.879}, "ωB97M-V_dipole_D": 2.66, "ωB97M-V_SMD_solvation_energy_kJ_per_mol": -846.1, "B3LYP-D4_zero_point_energy_kJ_per_mol": 71.5, "symmetry_number": 1, "searched": {"relaxations by the learned potential": 704, "constitutions ranked by DFT": 12, "forms that DFT began to relax": 14}, "B3LYP-D4_harmonic_wavenumbers_cm⁻¹": "119 130 177 200 271 297 301 306 321 371 389 440 458 461 480 504 509 581 922 934 3783", "B3LYP-D4_atoms_Å": "W 0.000 0.000 0.000; F 1.684 0.359 -0.991; F -1.964 -0.145 -0.188; F 1.546 -0.576 1.135; F 0.143 -1.801 -0.901; F -0.503 0.615 -1.828; O -0.734 -0.965 1.592; O -0.039 1.602 0.658; H 0.007 -1.213 2.165", "its_clusters_with_outer_waters": [{"hydrogen_bonds_given_to_the_outer_waters": 1, "hydrogen_bonds_taken_from_them": 8, "ωB97M-V_charge_on_them_e": -0.33, "B3LYP-D4_bonds_to_the_centre_Å": {"F": [1.962, 1.978, 1.992, 1.994, 2.003], "O": [1.742], "OH": [1.998]}, "ωB97M-V_chemical_potential_less_that_with_no_outer_waters_kJ_per_mol": -5.0}], "the_first_cluster's_B3LYP-D4_atoms_Å": "W 0.000 0.000 0.000; F 1.703 0.490 -0.842; F -1.751 -0.847 -0.358; F 1.327 0.367 1.439; F 0.737 -1.851 -0.071; F -0.221 -0.225 -1.978; O -0.862 -0.487 1.735; O -0.610 1.630 -0.057; H -0.388 -0.162 2.531; O -5.171 1.265 -1.668; H -6.054 1.480 -1.332; H -4.541 1.707 -1.039; O -3.375 0.629 2.211; H -2.482 0.248 2.044; H -3.986 -0.121 2.026; O -0.805 2.963 2.507; H -0.910 2.579 1.614; H -1.545 3.578 2.617; O -3.142 -3.987 -0.494; H -3.662 -3.259 -0.872; H -2.789 -3.613 0.342; O -0.187 0.821 4.161; H -0.943 0.576 4.715; H -0.480 1.626 3.675; O 1.997 2.975 2.121; H 1.924 2.029 1.883; H 1.093 3.182 2.432; O -4.835 -1.684 1.585; H -4.017 -2.187 1.793; H -4.801 -1.589 0.608; O 1.189 3.884 -0.456; H 0.492 3.207 -0.538; H 1.595 3.661 0.409; O -2.284 -2.810 1.924; H -1.966 -3.309 2.690; H -1.721 -1.995 1.873; O -3.408 2.356 0.100; H -3.463 1.753 0.887; H -2.482 2.252 -0.186; O -2.358 -1.195 -3.476; H -1.639 -0.871 -2.897; H -3.111 -1.316 -2.870; O -4.272 -1.279 -1.179; H -3.386 -1.038 -0.839; H -4.695 -0.409 -1.384"}, {"species": "[WOF₅(OH)]³⁻", "spin": "doublet", "spins_tried": ["doublet"], "ωB97M-V_⟨S²⟩": 0.753, "coordination_number": 7, "shape": "pentagonal bipyramidal", "opposite_each_other": ["F and O"], "bonds_to_the_centre": [{"donor": "F", "B3LYP-D4_lengths_Å": [2.004, 2.034, 2.045, 2.113, 2.124], "ωB97M-V_bond_orders": [0.53, 0.49, 0.47, 0.41, 0.34]}, {"donor": "O", "B3LYP-D4_lengths_Å": [1.836], "ωB97M-V_bond_orders": [1.34]}, {"donor": "OH", "B3LYP-D4_lengths_Å": [2.019], "ωB97M-V_bond_orders": [0.68]}], "ωB97M-V_charges_e": {"W": 2.06, "F, on average": -0.69, "O": -1.04, "OH": -0.56}, "ωB97M-V_spin_on_the_centre": 0.82, "most_positive_proton": {"on": "O", "ωB97M-V_charge_e": 0.371, "B3LYP-D4_bond_length_Å": 0.97}, "ωB97M-V_levels_eV": {"highest filled": -5.699, "lowest empty": 1.231}, "ωB97M-V_dipole_D": 2.6, "ωB97M-V_SMD_solvation_energy_kJ_per_mol": -1889.3, "B3LYP-D4_zero_point_energy_kJ_per_mol": 65.7, "symmetry_number": 1, "searched": {"relaxations by the learned potential": 352, "constitutions ranked by DFT": 7, "forms that DFT began to relax": 16}, "B3LYP-D4_harmonic_wavenumbers_cm⁻¹": "78 115 168 187 245 254 262 272 284 318 339 354 390 416 428 469 482 525 765 870 3762", "B3LYP-D4_atoms_Å": "W 0.000 0.000 0.000; F -0.314 -0.263 1.962; F 1.328 1.194 0.974; F 1.206 0.846 -1.418; F 1.479 -1.480 0.365; F -1.662 -1.284 0.230; O -1.233 1.346 -0.194; O -0.283 -0.998 -1.731; H -0.989 -1.635 -1.537", "its_clusters_with_outer_waters": [{"hydrogen_bonds_given_to_the_outer_waters": 0, "hydrogen_bonds_taken_from_them": 11, "ωB97M-V_charge_on_them_e": -0.79, "B3LYP-D4_bonds_to_the_centre_Å": {"F": [2.011, 2.018, 2.042, 2.071, 2.127], "O": [1.848], "OH": [1.982]}, "ωB97M-V_chemical_potential_less_that_with_no_outer_waters_kJ_per_mol": -75.9}], "the_first_cluster's_B3LYP-D4_atoms_Å": "W 0.000 0.000 0.000; F -0.706 -0.955 1.632; F 1.203 0.455 1.546; F 1.452 1.240 -0.724; F 1.253 -1.719 -0.008; F -1.684 -1.074 -0.548; O -1.096 1.469 0.235; O 0.029 -0.177 -1.974; H -0.680 -0.775 -2.257; O -0.737 3.985 0.959; H -1.434 4.472 0.494; H -0.872 3.025 0.693; O 3.442 -1.662 -1.606; H 3.116 -1.098 -2.341; H 2.672 -1.704 -0.997; O -3.657 1.340 1.051; H -2.691 1.403 0.800; H -4.051 0.976 0.235; O 2.711 2.650 2.147; H 2.197 1.835 1.962; H 2.497 3.215 1.374; O 1.843 -3.313 2.067; H 1.602 -2.740 1.301; H 1.380 -4.149 1.906; O -2.224 2.463 -2.029; H -2.673 3.273 -1.748; H -1.766 2.136 -1.211; O 1.754 3.866 -0.248; H 1.658 2.923 -0.516; H 0.874 4.069 0.145; O -3.256 -1.032 2.478; H -2.358 -1.130 2.095; H -3.542 -0.170 2.097; O -3.837 0.160 -1.646; H -3.096 -0.352 -1.252; H -3.400 0.998 -1.914; O -2.028 -1.691 4.968; H -2.529 -1.396 4.178; H -1.098 -1.733 4.657; O 0.621 -1.563 3.915; H 1.081 -2.309 3.472; H 0.243 -1.094 3.143; O 2.215 -0.003 -3.540; H 1.383 -0.031 -2.996; H 1.998 -0.484 -4.352"}], "run_times": ["a search by a learned potential (OrbMol-v2, with a cheap continuum), with single points by B3LYP-D4 in C-PCM water in PySCF, 2 runs (3 to 12 atoms): 18 to 77 s each on 8 vCPUs (AMD EPYC).", "relaxation of the likeliest forms by B3LYP-D4 in C-PCM water, in PySCF, 5 runs (9 to 12 atoms): 98 to 487 s each on 8 vCPUs (AMD EPYC, Intel Xeon).", "a search by a learned potential (OrbMol-v2, with a cheap continuum), with single points and forces by B3LYP-D4 in C-PCM water in PySCF, 2 runs (12 atoms): 129 to 134 s each on 8 vCPUs (AMD EPYC).", "a search by a learned potential (OrbMol-v2, with a cheap continuum and a closed-shell stand-in for the centre), with single points by B3LYP-D4 in C-PCM water in PySCF (12 atoms): 103 s on 8 vCPUs (AMD EPYC).", "a search by a learned potential (OrbMol-v2, with a cheap continuum and a closed-shell stand-in for the centre), with single points and forces by B3LYP-D4 in C-PCM water in PySCF, 2 runs (12 atoms): 147 to 166 s each on 8 vCPUs (AMD EPYC, Intel Xeon).", "relaxation of the likeliest forms by B3LYP-D4 in C-PCM water, in PySCF (3 atoms): 17 s on 4 vCPUs (AMD EPYC).", "vibrations by B3LYP-D4 in C-PCM water, in PySCF, 3 runs (2 to 9 atoms): 5 to 239 s each on 4 vCPUs (AMD EPYC, Intel Xeon).", "def2-TZVPD single points in PySCF, in four functionals in SMD water, and in ωB97M-V also in C-PCM and a vacuum, 6 runs (2 to 9 atoms): 5 to 462 s each on 4 vCPUs (AMD EPYC).", "a search of outer waters by a learned potential (OrbMol-v2, with a cheap continuum), 2 runs (45 atoms): 749 to 768 s each on 32 vCPUs (AMD EPYC).", "relaxation with outer waters by B3LYP-D4 in C-PCM water, in PySCF, 4 runs (45 atoms): 962 to 4,072 s each on 16 vCPUs (AMD EPYC, Intel Xeon).", "a search of outer waters by a learned potential (OrbMol-v2, with a cheap continuum), with a closed-shell stand-in for the centre, 2 runs (45 atoms): 582 to 1,212 s each on 32 vCPUs (AMD EPYC, Intel Xeon).", "vibrations with outer waters by B3LYP-D4 in C-PCM water, in PySCF, 4 runs (45 atoms): 1,219 to 2,092 s each on 32 vCPUs (AMD EPYC, Intel Xeon).", "def2-TZVPD single points in PySCF, in three functionals in SMD water, 2 runs (45 atoms): 1,008 to 1,049 s each on 16 vCPUs (AMD EPYC).", "vibrations by B3LYP-D4 in C-PCM water, in PySCF (9 atoms): 121 s on 16 vCPUs (AMD EPYC).", "relaxation by B3LYP-D4 in C-PCM water, in PySCF (2 atoms): 17 s on 4 vCPUs (AMD EPYC)."]}